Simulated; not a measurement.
{"subject": "A step of wet etching: the Si–O bond of Si(CH₃)(OH)₂–OH, attacked in water by HF with H₃O⁺, with 3 further water molecules", "context": "The cluster is a free molecule that stands for one site of a low-k organosilicate, with no lattice to hold it. The etchant is met in acidified HF. Clusters and etchants are crossed systematically, so this needn't be a workable etch, and one step's rate isn't a film's etch rate.", "cluster_smiles": "C[Si:1](O)(O)[OH:2]", "etchant_smiles": "[FH:3].[OH3+]", "numbered_atoms": "1 is the centre, 2 leaves it, and 3 or an atom like it attacks. Protons on N, O, S and halogens are free to move, so the names are of the starting forms.", "total_charge": 1, "method": {"search": "A learned potential (OrbMol-v2), with a correction for the solvent that we fitted to DFT, searched at random for the complexes, intermediates and saddles, with protons passing directly or by way of the other molecules. It kept only paths on which the named etchant breaks the named bond, though a water may bind the centre too, and which leave the cluster's other bonds whole. So an attack by another of the molecules, on another bond or on a capping group may be faster. Most of that search ran on a quicker network that we taught to copy the potential, which then refined the lowest. All structures are closed shells, so no path by way of radicals, or of the solid's own electrons and holes, was searched.", "structures_and_vibrations": "B3LYP-D4 in PySCF, in a C-PCM continuum of water with SMD's radii (but at least 2 Å for metals), then converged the lowest candidates, followed each saddle downhill to both its ends by relaxations in short steps, and gave the vibrations, by differences of its forces. Its basis is def2-SVP on H to F, and def2-TZVP on heavier atoms without the main groups' f functions, with diffuse functions on N, chalcogens and halogens. Every structure, vibration and energy here is from DFT or beyond. ", "energies": "Final energies are single points by PySCF, in the def2-TZVPD basis with density fitting, in SMD's continuum of water at 25 °C, with SMD18's radii for Br and I and at least 2 Å for each metal. Elements past Kr have def2's scalar-relativistic core potentials, and there is no other relativity, no spin–orbit coupling and no counterpoise correction. The second continuum is C-PCM, with 1.2 times the van der Waals radii (1.32 Å for H, and at least 2.4 Å for metals) and no surface tensions. The values in a vacuum are on the same structures. There most ions with two or more negative charges don't bind their last electrons, which only the basis holds in. CCSD(T) is a composite estimate of its basis limit in a vacuum, with ωB97M-V's solvation energy added: Hartree–Fock in quadruple zeta, MP2's correlation extrapolated from triple and quadruple zeta (both by PySCF), and Psi4's DLPNO-CCSD(T) less its local MP2 in triple zeta, with its normal cut-offs, but for a tight one on pairs and looser ones on triples. The bases are jun-cc-pV(n+d)Z for H, B to F and Al to Cl, cc-pwCVnZ for the d block, and aug-cc-pwCVnZ less its highest diffuse shell for the heavier p block, with core potentials from Cu on. The d block's outer cores and the heavier p block's d shells are correlated, and other cores are frozen. On 14 small reactions of ours, the local approximation was 0.014 eV (0.6% of their mean size) from canonical CCSD(T) on average, and at most 0.04 eV (3%), and bound every complex a little too weakly.", "charges_and_bond_orders": "Charges, Wiberg's bond orders (both in intrinsic atomic orbitals) and frontier levels are ωB97M-V's in SMD. Atoms are numbered by their lines in that point's own structure, and angles are in degrees.", "free_energies": "A free energy adds to each method's energy the zero-point and thermal terms of a rigid rotor and harmonic oscillator, with Grimme's free-rotor entropy for soft modes, at 1 mol/L. Each state is the lowest arrangement that was found for it, with no symmetry number or entropy of conformers, so values are for one bond. Changes of conformer and of hydrogen bonds, the moves of protons away from an intermediate's centre or within the reactants' and products' complexes, and a metal's uptake of water are all taken to be fast.", "barriers_and_rates": "The barrier is the largest rise in free energy along the path, from the separate reactants, their complex, or any intermediate that is reached before that rise's top. B3LYP-D4, with estimated thermal terms, judges which minima off the path are so reached. But where such a minimum seemed deep enough to raise the barrier, and its way in lay within about 30 kJ/mol of that top, ωB97M-V at 25 °C settles it for all methods. Every method's barrier is along the path that is lowest by ωB97M-V, which needn't be its own lowest. Rates are Eyring's, with no tunnelling or recrossing. The continuum is that of pure water at 25 °C at every temperature, which is a rough stand-in for a hot or concentrated bath, and its own entropy is counted in the energy. Bringing molecules together costs a gas's entropy here, so a barrier from the separate reactants probably grows too fast with temperature, by roughly 15 kJ/mol in 100 K, and these rates give no reliable activation energy."}, "known_errors": "These calculations missed their check against measurements, in every method. On 31 measured rates of molecules in water, ωB97M-V's barriers are 13 kJ/mol (17%) off on average, which is over a hundredfold in rate. It orders 49 of 53 clearly different pairs of molecules' rates rightly, but its differences are about as far off as the measured ones are large. Against 19 etch rates of Si, Ge and their compounds, each taken as one site's barrier, it's 27 kJ/mol (30%) off, and orders only 16 of 21 clear pairs rightly, so it doesn't predict selectivities. Its 22 activation energies are 30 kJ/mol (51%) too low on average. No molecule tested an oxidation, fluoride's attack on Si, or any bond of Si or Ge but Si–O, and nothing tested HfO₂, ZrO₂, a low-k film or any III–V compound but AlN. For Si–O bonds, ωB97M-V's barriers are 13 kJ/mol (19%) too high on average for four methylsiloxanes with H₃O⁺ and OH⁻, but 30 (30%) too low against six etch rates of silica. In our own tests, three new searches in place of the one, with an earlier and less thorough way of following them up, moved 102 barriers by 4 kJ/mol (6%) on average, 13 of them by over 10, and by at most 26. Converging and vibrating the structures again in a triple-zeta basis on every atom moved 21 smaller cases' barriers by 1.2 kJ/mol (1.4%) on average, and by at most 4. The forces leave out the grid's response. Adding it, on a finer grid, moved 34 structures' free energies by 0.3 kJ/mol on average (0.4% of a typical barrier), and by at most 3.", "separate_reactants": {"about": "The zero of every level is the cluster alone at 1 mol/L, and the etchant together with its waters at 1 mol/L, each in the continuum. That leaves out the coming together of HF and H₃O⁺ from a dilute bath, whose free energy is +21 kJ/mol by ωB97M-V at 1 mol/L, from three waters round each.", "cluster": {"centre": "Si2", "centre's_charge": 1.86, "centre's_neighbours": [{"atoms": "Si2–O5", "group": "OH, which leaves", "length_ang": 1.651, "bond_order": 0.75, "charge": -0.92, "hydrogen_bonds_accepted": 0}, {"atoms": "Si2–C1", "group": "CH₃", "length_ang": 1.842, "bond_order": 0.79, "charge": -0.95, "angle_from_the_leaving_atom": 106}, {"atoms": "Si2–O3", "group": "OH", "length_ang": 1.65, "bond_order": 0.74, "charge": -0.92, "hydrogen_bonds_accepted": 0, "angle_from_the_leaving_atom": 111}, {"atoms": "Si2–O4", "group": "OH", "length_ang": 1.65, "bond_order": 0.74, "charge": -0.92, "hydrogen_bonds_accepted": 0, "angle_from_the_leaving_atom": 111}], "highest_filled_eV": -11.13, "lowest_empty_eV": 0.699}, "etchant_with_its_waters": {"molecules": "HF + H₃O⁺ + 3 H₂O", "highest_filled_eV": -12.274, "imaginary_modes_counted_as_real_per_cm": ["30i"]}}, "mechanism": "associative: the centre takes a new group, and the bond breaks afterwards", "lowest_path_found": [{"point": "the reactants' complex", "molecules": "SiCH₆O₃ + F⁻ + 2 H₃O⁺ + 2 H₂O", "free_energy_at_25_C_kJ_per_mol": {"ωB97M-V": 22.8, "PBE0-D3(BJ)": 16.2, "r²SCAN-D4": 17.4, "LC-ωPBE-D3(BJ)": 23.5, "CCSD(T)": 25.4, "ωB97M-V in C-PCM": 21.1}, "energy_without_thermal_terms_by_ωB97M-V_kJ_per_mol": -45.4, "centre": "Si2", "centre's_charge": 1.85, "centre's_neighbours": [{"atoms": "Si2–O5", "group": "OH, which leaves", "length_ang": 1.67, "bond_order": 0.69, "charge": -0.87, "hydrogen_bonds_accepted": 1}, {"atoms": "Si2–C1", "group": "CH₃", "length_ang": 1.836, "bond_order": 0.83, "charge": -0.94, "angle_from_the_leaving_atom": 111}, {"atoms": "Si2–O3", "group": "OH", "length_ang": 1.624, "bond_order": 0.81, "charge": -0.92, "hydrogen_bonds_accepted": 0, "angle_from_the_leaving_atom": 107}, {"atoms": "Si2–O4", "group": "OH", "length_ang": 1.67, "bond_order": 0.69, "charge": -0.87, "hydrogen_bonds_accepted": 1, "angle_from_the_leaving_atom": 108}]}, {"point": "saddle 1", "what": "Between the two ends of its descents, Si2–F6 forms, H14 moves from O9 to O3, H15 moves from F6 to O7 and H20 moves from O7 to O10.", "unstable_mode_per_cm": "195i", "that_mode_mostly_changes": ["Si2–F6", "F6–H15"], "free_energy_at_25_C_kJ_per_mol": {"ωB97M-V": 65.0, "PBE0-D3(BJ)": 66.8, "r²SCAN-D4": 59.3, "LC-ωPBE-D3(BJ)": 69.0, "CCSD(T)": 73.6, "ωB97M-V in C-PCM": 68.6}, "energy_without_thermal_terms_by_ωB97M-V_kJ_per_mol": -3.8, "centre": "Si2", "centre's_charge": 1.81, "centre's_neighbours": [{"atoms": "Si2–O5", "group": "OH, which leaves", "length_ang": 1.675, "bond_order": 0.7, "charge": -0.88, "hydrogen_bonds_accepted": 1}, {"atoms": "Si2–C1", "group": "CH₃", "length_ang": 1.852, "bond_order": 0.81, "charge": -0.93, "angle_from_the_leaving_atom": 117}, {"atoms": "Si2–O3", "group": "OH", "length_ang": 1.736, "bond_order": 0.58, "charge": -0.83, "hydrogen_bonds_accepted": 1, "angle_from_the_leaving_atom": 96}, {"atoms": "Si2–O4", "group": "OH", "length_ang": 1.656, "bond_order": 0.75, "charge": -0.91, "hydrogen_bonds_accepted": 0, "angle_from_the_leaving_atom": 117}, {"atoms": "Si2–F6", "group": "F", "length_ang": 2.183, "bond_order": 0.22, "charge": -0.62, "hydrogen_bonds_accepted": 1, "angle_from_the_leaving_atom": 82}], "other_changing_bonds": [{"atoms": "O3–H14", "length_ang": 1.387, "bond_order": 0.27}, {"atoms": "F6–H15", "length_ang": 1.281, "bond_order": 0.29}, {"atoms": "O7–H15", "length_ang": 1.098, "bond_order": 0.53}, {"atoms": "O7–H20", "length_ang": 1.037, "bond_order": 0.63}, {"atoms": "O9–H14", "length_ang": 1.085, "bond_order": 0.56}, {"atoms": "O10–H20", "length_ang": 1.508, "bond_order": 0.2}]}, {"point": "intermediate 1", "what": "an adduct", "molecules": "SiCH₇O₃F + H₃O⁺ + 3 H₂O", "free_energy_at_25_C_kJ_per_mol": {"ωB97M-V": 20.2, "PBE0-D3(BJ)": 27.5, "r²SCAN-D4": 25.1, "LC-ωPBE-D3(BJ)": 27.8, "CCSD(T)": 20.5, "ωB97M-V in C-PCM": 20.1}, "energy_without_thermal_terms_by_ωB97M-V_kJ_per_mol": -55.2, "note": "It's the same molecule as intermediate 2, but for its conformer and any protons away from the centre, with a like group named as the one that leaves. So no saddle need be crossed between them.", "centre": "Si2", "centre's_charge": 1.84, "centre's_neighbours": [{"atoms": "Si2–O5", "group": "OH, which leaves", "length_ang": 1.668, "bond_order": 0.73, "charge": -0.92, "hydrogen_bonds_accepted": 0}, {"atoms": "Si2–C1", "group": "CH₃", "length_ang": 1.861, "bond_order": 0.79, "charge": -0.93, "angle_from_the_leaving_atom": 122}, {"atoms": "Si2–O3", "group": "OH", "length_ang": 1.696, "bond_order": 0.66, "charge": -0.85, "hydrogen_bonds_accepted": 1, "angle_from_the_leaving_atom": 117}, {"atoms": "Si2–O4", "group": "OH₂", "length_ang": 1.973, "bond_order": 0.34, "charge": -0.71, "hydrogen_bonds_accepted": 0, "angle_from_the_leaving_atom": 83}, {"atoms": "Si2–F6", "group": "F", "length_ang": 1.707, "bond_order": 0.51, "charge": -0.65, "hydrogen_bonds_accepted": 0, "angle_from_the_leaving_atom": 94}]}, {"point": "intermediate 2", "what": "an adduct", "molecules": "SiCH₇O₃F + H₃O⁺ + 3 H₂O", "free_energy_at_25_C_kJ_per_mol": {"ωB97M-V": 20.0, "PBE0-D3(BJ)": 27.2, "r²SCAN-D4": 24.8, "LC-ωPBE-D3(BJ)": 27.5, "CCSD(T)": 20.1, "ωB97M-V in C-PCM": 19.5}, "energy_without_thermal_terms_by_ωB97M-V_kJ_per_mol": -54.6, "note": "It's the same molecule as intermediate 1, but for its conformer and any protons away from the centre, with a like group named as the one that leaves. So no saddle need be crossed between them.", "centre": "Si2", "centre's_charge": 1.84, "centre's_neighbours": [{"atoms": "Si2–O5", "group": "OH₂, which leaves", "length_ang": 1.972, "bond_order": 0.34, "charge": -0.71, "hydrogen_bonds_accepted": 0}, {"atoms": "Si2–C1", "group": "CH₃", "length_ang": 1.861, "bond_order": 0.79, "charge": -0.93, "angle_from_the_leaving_atom": 88}, {"atoms": "Si2–O3", "group": "OH", "length_ang": 1.669, "bond_order": 0.73, "charge": -0.92, "hydrogen_bonds_accepted": 0, "angle_from_the_leaving_atom": 83}, {"atoms": "Si2–O4", "group": "OH", "length_ang": 1.695, "bond_order": 0.66, "charge": -0.85, "hydrogen_bonds_accepted": 1, "angle_from_the_leaving_atom": 86}, {"atoms": "Si2–F6", "group": "F", "length_ang": 1.707, "bond_order": 0.51, "charge": -0.65, "hydrogen_bonds_accepted": 0, "angle_from_the_leaving_atom": 175}]}, {"point": "saddle 2", "what": "Between the two ends of its descents, Si2–O5 breaks.", "unstable_mode_per_cm": "101i", "that_mode_mostly_changes": ["Si2–O5"], "free_energy_at_25_C_kJ_per_mol": {"ωB97M-V": 18.2, "PBE0-D3(BJ)": 26.5, "r²SCAN-D4": 24.6, "LC-ωPBE-D3(BJ)": 27.8, "CCSD(T)": 17.5, "ωB97M-V in C-PCM": 16.9}, "energy_without_thermal_terms_by_ωB97M-V_kJ_per_mol": -51.9, "note": "By ωB97M-V, with the thermal terms, it lies under a neighbouring minimum, and so is no barrier from that side.", "centre": "Si2", "centre's_charge": 1.86, "centre's_neighbours": [{"atoms": "Si2–O5", "group": "OH₂, which leaves", "length_ang": 2.249, "bond_order": 0.22, "charge": -0.75, "hydrogen_bonds_accepted": 0}, {"atoms": "Si2–C1", "group": "CH₃", "length_ang": 1.852, "bond_order": 0.8, "charge": -0.94, "angle_from_the_leaving_atom": 83}, {"atoms": "Si2–O3", "group": "OH", "length_ang": 1.652, "bond_order": 0.75, "charge": -0.91, "hydrogen_bonds_accepted": 0, "angle_from_the_leaving_atom": 83}, {"atoms": "Si2–O4", "group": "OH", "length_ang": 1.681, "bond_order": 0.68, "charge": -0.85, "hydrogen_bonds_accepted": 1, "angle_from_the_leaving_atom": 82}, {"atoms": "Si2–F6", "group": "F", "length_ang": 1.665, "bond_order": 0.55, "charge": -0.63, "hydrogen_bonds_accepted": 0, "angle_from_the_leaving_atom": 175}], "other_imaginary_modes_counted_as_real_per_cm": ["12i"]}, {"point": "the products' complex", "molecules": "SiCH₅O₂F + H₃O⁺ + 4 H₂O", "free_energy_at_25_C_kJ_per_mol": {"ωB97M-V": -12.1, "PBE0-D3(BJ)": -12.5, "r²SCAN-D4": -11.2, "LC-ωPBE-D3(BJ)": -7.4, "CCSD(T)": -14.7, "ωB97M-V in C-PCM": -17.3}, "energy_without_thermal_terms_by_ωB97M-V_kJ_per_mol": -78.5, "centre": "Si2", "centre's_charge": 1.91, "centre's_neighbours": [{"atoms": "Si2–O5", "group": "OH₃, which leaves", "length_ang": 4.146, "bond_order": 0, "charge": -0.61, "hydrogen_bonds_accepted": 0}, {"atoms": "Si2–C1", "group": "CH₃", "length_ang": 1.831, "bond_order": 0.82, "charge": -0.95}, {"atoms": "Si2–O3", "group": "OH", "length_ang": 1.634, "bond_order": 0.77, "charge": -0.9, "hydrogen_bonds_accepted": 1}, {"atoms": "Si2–O4", "group": "OH", "length_ang": 1.644, "bond_order": 0.75, "charge": -0.88, "hydrogen_bonds_accepted": 1}, {"atoms": "Si2–F6", "group": "F", "length_ang": 1.623, "bond_order": 0.62, "charge": -0.59, "hydrogen_bonds_accepted": 0}]}], "barrier": {"at_25_C_kJ_per_mol": {"ωB97M-V": 65.0, "PBE0-D3(BJ)": 66.8, "r²SCAN-D4": 59.3, "LC-ωPBE-D3(BJ)": 69.0, "CCSD(T)": 73.6, "ωB97M-V in C-PCM": 68.6}, "range_over_the_methods_kJ_per_mol": 14.3, "that_range_as_percent_of_ωB97M-V's_barrier": 22, "by_ωB97M-V_it_runs": "from the separate reactants to saddle 1", "its_parts_by_ωB97M-V_kJ_per_mol": {"energy_in_a_vacuum": -51.0, "the_continuum": 47.2, "zero_point_energy": 13.4, "thermal_enthalpy": -2.8, "minus_T_times_entropy": 58.1}, "the_same_rise_by_the_structures'_B3LYP-D4_kJ_per_mol": 67.6}, "rates": [{"celsius": 25, "barrier_by_ωB97M-V_kJ_per_mol": 65.0, "log10_of_the_rate_per_second_with_1_mol_per_L_of_etchant_with_its_parts_together": {"ωB97M-V": 1.4, "PBE0-D3(BJ)": 1.1, "r²SCAN-D4": 2.4, "LC-ωPBE-D3(BJ)": 0.7, "CCSD(T)": -0.1, "ωB97M-V in C-PCM": 0.8}}, {"celsius": 80, "barrier_by_ωB97M-V_kJ_per_mol": 76.2, "log10_of_the_rate_per_second_with_1_mol_per_L_of_etchant_with_its_parts_together": {"ωB97M-V": 1.6, "PBE0-D3(BJ)": 1.3, "r²SCAN-D4": 2.4, "LC-ωPBE-D3(BJ)": 1.0, "CCSD(T)": 0.3, "ωB97M-V in C-PCM": 1.1}}], "another_path": {"mechanism": "associative: the centre takes a new group, and the bond breaks afterwards", "points": ["the reactants' complex", {"point": "saddle 3", "what": "Between the two ends of its descents, Si2–F6 forms, H17 moves from F6 to O10, H24 moves from O9 to O5 and H26 moves from O10 to O8.", "unstable_mode_per_cm": "194i", "that_mode_mostly_changes": ["Si2–F6", "F6–H17"], "free_energy_at_25_C_kJ_per_mol": {"ωB97M-V": 67.4, "PBE0-D3(BJ)": 69.2, "r²SCAN-D4": 61.9, "LC-ωPBE-D3(BJ)": 71.9, "CCSD(T)": 75.1, "ωB97M-V in C-PCM": 72.2}, "energy_without_thermal_terms_by_ωB97M-V_kJ_per_mol": -1.8, "centre": "Si2", "centre's_charge": 1.81, "centre's_neighbours": [{"atoms": "Si2–O5", "group": "OH, which leaves", "length_ang": 1.739, "bond_order": 0.57, "charge": -0.83, "hydrogen_bonds_accepted": 1}, {"atoms": "Si2–C1", "group": "CH₃", "length_ang": 1.853, "bond_order": 0.81, "charge": -0.93, "angle_from_the_leaving_atom": 103}, {"atoms": "Si2–O3", "group": "OH", "length_ang": 1.673, "bond_order": 0.7, "charge": -0.87, "hydrogen_bonds_accepted": 1, "angle_from_the_leaving_atom": 92}, {"atoms": "Si2–O4", "group": "OH", "length_ang": 1.659, "bond_order": 0.74, "charge": -0.91, "hydrogen_bonds_accepted": 0, "angle_from_the_leaving_atom": 96}, {"atoms": "Si2–F6", "group": "F", "length_ang": 2.167, "bond_order": 0.22, "charge": -0.62, "hydrogen_bonds_accepted": 1, "angle_from_the_leaving_atom": 172}], "other_changing_bonds": [{"atoms": "O5–H24", "length_ang": 1.386, "bond_order": 0.27}, {"atoms": "F6–H17", "length_ang": 1.288, "bond_order": 0.29}, {"atoms": "O8–H26", "length_ang": 1.509, "bond_order": 0.2}, {"atoms": "O9–H24", "length_ang": 1.086, "bond_order": 0.55}, {"atoms": "O10–H17", "length_ang": 1.094, "bond_order": 0.54}, {"atoms": "O10–H26", "length_ang": 1.038, "bond_order": 0.63}]}, "intermediate 2", "saddle 2", "the products' complex"], "barrier_at_25_C_kJ_per_mol": {"ωB97M-V": 67.4, "PBE0-D3(BJ)": 69.2, "r²SCAN-D4": 61.9, "LC-ωPBE-D3(BJ)": 71.9, "CCSD(T)": 75.1, "ωB97M-V in C-PCM": 72.2}}, "net_reaction": {"about": "That bond's reaction with the neutral reagent, between separate molecules in the continuum with no explicit water, each at 1 mol/L but for water, which is pure. Against eight measured equilibria, ωB97M-V's net reactions are 28 kJ/mol (109%) too favourable for the four in which HF replaces a borate's OH, and 6 (47%) off on average for the rest. Against the NBS tables (Wagman et al., J. Phys. Chem. Ref. Data 11, Suppl. 2, 1982), ωB97M-V in SMD hydrates a lone HF 14 kJ/mol (43%) too weakly, and a water 4 kJ/mol (16%) too strongly, which by itself makes the side with HF too high.", "smiles": "C[Si](O)(O)O + F >> C[Si](O)(O)F + O", "free_energy_at_25_C_kJ_per_mol": {"ωB97M-V": -39.5, "PBE0-D3(BJ)": -37.8, "r²SCAN-D4": -40.9, "LC-ωPBE-D3(BJ)": -38.6, "CCSD(T)": -39.3, "ωB97M-V in C-PCM": -36.9}, "energy_without_thermal_terms_by_ωB97M-V_kJ_per_mol": -47.2}, "other_saddles_or_held_points": {"about": "These are the structures' own B3LYP-D4 energies, with no thermal terms, above the reactants' complex. None is on the paths above.", "list": [{"between": ["intermediate 1", "an adduct"], "is_a_saddle": true, "energy_kJ_per_mol": 60.3, "changing_bonds_ang": ["O–H 1.45", "O–H 1.22", "O–H 1.06", "O–H 1.20"]}, {"between": ["the reactants' complex", "an adduct"], "is_a_saddle": true, "energy_kJ_per_mol": 70.1, "changing_bonds_ang": ["Si–F 2.12", "F–H 1.30", "O–H 1.09"]}]}, "starts_in_the_search": 8420, "series": ["Si–OH, with OH or CH₃ on the centre, in which what changes is the number of CH₃ groups on the centre", "Si(CH₃)(OH)₂–OH with each etchant"], "structures_ang": {"the separate cluster": ["C -1.303 -0.130 0.599", "Si 0.368 -0.042 -0.171", "O 1.531 -0.867 0.659", "O 0.465 -0.794 -1.636", "O 0.737 1.563 -0.290", "H -1.301 0.343 1.595", "H -1.620 -1.178 0.714", "H -2.048 0.391 -0.025", "H 1.711 -0.606 1.575", "H -0.128 -0.497 -2.342", "H 1.587 1.818 -0.679"], "the reactants' complex": ["C 3.705 0.245 0.105", "Si 1.888 0.036 -0.060", "O 1.164 1.369 -0.640", "O 1.480 -1.193 -1.114", "O 1.185 -0.295 1.418", "F -2.094 -2.282 0.242", "O -1.408 -0.599 1.817", "O -1.094 -1.357 -1.744", "O -1.442 1.205 -1.440", "O -2.647 1.585 0.991", "H 4.164 0.440 -0.877", "H 4.162 -0.665 0.525", "H 3.938 1.087 0.776", "H 0.226 1.354 -0.955", "H 1.886 -2.068 -1.000", "H 1.655 -0.875 2.040", "H -1.557 -1.802 -0.889", "H -1.724 -1.365 1.136", "H -1.877 0.252 1.555", "H -0.421 -0.458 1.681", "H -0.105 -1.382 -1.575", "H -1.329 -0.370 -1.712", "H -1.973 1.416 -0.633", "H -1.773 1.774 -2.152", "H -2.395 2.409 1.442", "H -3.615 1.537 1.063"], "saddle 1": ["C 2.376 1.376 1.623", "Si 0.871 0.811 0.703", "O -0.387 1.828 1.335", "O 0.573 1.309 -0.847", "O 0.173 -0.633 1.187", "F 2.255 -0.544 -0.302", "O 1.369 -2.076 -1.892", "O -2.286 -0.990 0.084", "O -2.685 1.513 0.491", "O -1.094 -1.607 -2.331", "H 3.070 1.886 0.937", "H 2.111 2.078 2.428", "H 2.910 0.521 2.064", "H -1.684 1.715 0.856", "H 1.783 -1.381 -1.149", "H 0.719 -1.415 1.016", "H 1.136 0.898 -1.519", "H -0.418 1.925 2.299", "H 1.439 -2.984 -1.547", "H 0.363 -1.876 -2.049", "H -2.875 -1.637 0.503", "H -1.433 -1.005 0.593", "H -2.818 2.000 -0.343", "H -2.681 0.510 0.274", "H -1.590 -1.389 -1.505", "H -1.196 -0.833 -2.907"], "intermediate 1": ["C -0.210 -2.838 -0.752", "Si -1.277 -1.471 -0.076", "O -0.766 -0.656 1.320", "O -0.144 -0.194 -1.065", "O -2.494 -0.765 -0.972", "F -2.351 -2.450 0.818", "O 1.374 0.671 1.723", "O -0.900 2.396 -0.920", "O 0.773 3.065 1.151", "O 2.544 -0.201 -0.469", "H 0.857 -2.627 -0.582", "H -0.452 -3.808 -0.294", "H -0.356 -2.923 -1.841", "H -1.164 -0.991 2.139", "H 0.832 -0.222 -0.912", "H -3.377 -1.092 -0.745", "H -0.421 0.762 -1.031", "H 1.142 1.668 1.538", "H 1.960 0.367 0.965", "H 0.500 0.141 1.600", "H -1.850 2.468 -0.728", "H -0.771 2.893 -1.744", "H 0.302 3.532 1.859", "H 0.117 2.944 0.422", "H 3.134 0.393 -0.961", "H 2.996 -1.061 -0.442"], "intermediate 2": ["C 1.976 0.461 -2.134", "Si 0.704 -0.812 -1.661", "O -0.714 -1.018 -2.517", "O 0.794 -1.510 -0.119", "O -0.319 0.635 -0.796", "F 1.461 -2.162 -2.380", "O 0.937 2.051 1.203", "O -1.771 -0.637 2.777", "O -2.707 -0.062 0.258", "O 0.677 -0.387 2.166", "H 2.876 -0.002 -2.564", "H 1.554 1.155 -2.878", "H 2.276 1.062 -1.261", "H -0.694 -1.779 -3.115", "H 1.246 -2.368 -0.100", "H -1.208 0.390 -0.420", "H 0.457 2.785 1.621", "H 1.833 2.383 1.032", "H -3.387 0.625 0.169", "H -0.312 -0.470 2.473", "H 0.736 -0.871 1.259", "H -2.221 -0.411 1.927", "H -2.091 0.009 3.427", "H -3.075 -0.841 -0.191", "H 0.832 0.581 1.945", "H 0.140 1.193 -0.122"], "saddle 2": ["C 1.701 1.731 -1.466", "Si 1.244 1.757 0.328", "O 2.329 1.312 1.490", "O -0.384 1.609 0.722", "O 1.074 -0.468 0.049", "F 1.337 3.385 0.664", "O -0.410 -1.206 -2.163", "O -1.918 -0.344 1.374", "O -2.764 -1.353 -0.787", "O -0.023 -1.945 2.202", "H 0.849 1.396 -2.078", "H 2.537 1.041 -1.651", "H 1.994 2.736 -1.805", "H 2.583 0.378 1.510", "H -0.797 2.439 1.010", "H 0.551 -0.754 -0.737", "H -0.136 -2.905 2.110", "H -0.339 -0.514 -2.841", "H -0.127 -2.023 -2.605", "H 0.742 -1.003 0.802", "H -1.290 -1.026 1.771", "H -1.318 0.437 1.102", "H -3.460 -0.826 -1.211", "H -1.980 -1.301 -1.389", "H -2.302 -0.751 0.496", "H 0.307 -1.804 3.104"], "the products' complex": ["C -0.291 -2.251 0.194", "Si 0.939 -1.271 1.132", "O 0.407 0.169 1.691", "O 2.270 -1.024 0.200", "O 0.011 1.488 -1.819", "F 1.429 -2.115 2.429", "O -2.228 0.596 1.736", "O 1.599 -0.435 -2.444", "O 1.132 2.424 0.289", "O -2.255 0.571 -1.042", "H -0.554 -1.736 -0.742", "H 0.114 -3.244 -0.054", "H -1.209 -2.385 0.788", "H -0.889 1.090 -1.518", "H 3.005 -0.478 0.522", "H 0.444 1.921 -0.993", "H 1.980 -0.688 -1.573", "H -0.573 0.319 1.791", "H -2.516 1.438 2.126", "H -2.764 -0.085 2.172", "H 0.630 0.722 -2.108", "H 2.349 -0.140 -2.984", "H 0.714 3.217 0.659", "H 0.923 1.693 0.918", "H -2.381 -0.351 -1.316", "H -2.288 0.555 -0.056"], "saddle 3": ["C -3.040 0.268 0.957", "Si -1.263 0.365 0.442", "O -0.150 -0.681 1.124", "O -0.895 1.020 -1.037", "O -0.665 1.705 1.375", "F -1.718 -1.396 -0.736", "O 2.426 -0.049 0.597", "O 2.052 -0.791 -2.042", "O 1.729 2.312 1.318", "O 0.002 -2.300 -2.113", "H -3.335 1.159 1.532", "H -3.699 0.180 0.081", "H -3.203 -0.618 1.591", "H -0.281 -1.605 0.860", "H -1.145 0.477 -1.798", "H -1.206 2.509 1.344", "H -0.797 -1.882 -1.494", "H 2.041 2.546 2.211", "H 1.548 -0.414 0.884", "H 3.103 -0.523 1.106", "H 2.838 -1.242 -2.389", "H 2.282 -0.529 -1.117", "H 2.173 1.426 1.055", "H 0.669 2.083 1.369", "H -0.304 -2.334 -3.036", "H 0.838 -1.686 -2.083"]}, "run_times": ["search by a learned potential (OrbMol-v2) plus a model of solvation (26 atoms): 553 s on 32 vCPUs (AMD EPYC).", "convergence of saddles, with the descents to their ends, by B3LYP-D4 in C-PCM water, in PySCF, 5 runs (26 atoms): 412 to 621 s each on 8 vCPUs (AMD EPYC, Intel Xeon).", "relaxation of the lowest candidates by B3LYP-D4 in C-PCM water, in PySCF, 6 runs (26 atoms): 67 to 424 s each on 8 vCPUs (AMD EPYC, Intel Xeon).", "vibrations by B3LYP-D4 in C-PCM water, in PySCF, 8 runs (26 atoms): 490 to 820 s each on 16 vCPUs (AMD EPYC, Intel Xeon).", "def2-TZVPD single points in PySCF, in four functionals in SMD water, and in ωB97M-V also in C-PCM and a vacuum, 17 runs (2 to 26 atoms): 11 to 870 s each on 4 vCPUs (AMD EPYC, Intel Xeon).", "search by a learned potential (OrbMol-v2) plus a model of solvation, 3 runs (11 to 15 atoms): 84 to 392 s each on 16 vCPUs (AMD EPYC, Intel Xeon).", "relaxation of the lowest candidates by B3LYP-D4 in C-PCM water, in PySCF, 9 runs (2 to 15 atoms): 12 to 165 s each on 4 vCPUs (AMD EPYC, Intel Xeon).", "vibrations by B3LYP-D4 in C-PCM water, in PySCF, 5 runs (2 to 15 atoms): 7 to 311 s each on 4 vCPUs (AMD EPYC, Intel Xeon).", "search by a learned potential (OrbMol-v2) plus a model of solvation, 3 runs (2 to 10 atoms): 10 to 195 s each on 4 vCPUs (AMD EPYC)."]}